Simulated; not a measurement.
{"formula": "Y2FeIr4B4", "space_group": "Fmmm", "property": "relaxed structure and formation energy", "method": {"name": "r²SCAN", "program": "our DFT code", "known_error": "On alloys and other crystals with few anions or none in our tests, it missed measured formation enthalpies by 0.05 eV per atom and volumes by 1.5% on average. Its competing phases and elements may have used any of our builds. Put on one zero, their energies agreed within 0.13 meV per atom in nine of ten, but about one magnetic run in fifty ended in another state."}, "notes": ["A learned potential took the relaxation's first steps, and DFT finished it. No distortion of lower symmetry was looked for, except any that an order of spins or orbitals brings, so the crystal may be unstable against one.", "The values with spin–orbit coupling rest on a further run, with no atom moved. All the others leave it out. In our tests on six compounds, our DFT code and VASP differed by 0.01 eV per atom on average in the coupling's effect on the formation energy.", "The hull is built from a list of measured and predicted phases of these elements, in the same method. Most of those were relaxed by a learned potential and then loosely by DFT, which in a few left the potential's cell as it was.", "In our tests the cohesive energies of 22 transition metals missed by 0.4 eV per atom on average, and a compound carries its elements' errors in proportion.", "The states at the Fermi level are averaged over about 0.1 eV.", "A label such as Ir1 counts that element's sites, in the structure's order.", "Our list of phases has no other structure of this formula, so none was compared.", "r²SCAN puts the magnetic metals Cr, Fe and Co too low in energy beside many of their compounds, so one that has been made can seem unstable, most of all where that element is among its competing phases. In our tests, the formation energies of CoSb, Co₂P, Zr₂Co, HfCo₂, FeGe, FeSi and Cr₃Si lay about 0.1 to 0.2 eV per atom above measured ones, but those of Pt's alloys with Cr or Fe (CrPt₃, FePt, FePt₃ and Fe₃Pt) lay about as far below."], "values": {"formation_energy_eV_per_atom": -0.71, "energy_above_hull_meV_per_atom": 54, "cohesive_energy_eV_per_atom": 6.72, "band_gap_eV": 0.0, "states_at_fermi_level_per_eV_per_atom": 0.17, "unenhanced_sommerfeld_coefficient_mJ_per_K2_per_mol_of_atoms": 0.4, "density_g_per_cm3": 12.01, "volume_Å3_per_atom": 13.15, "magnetic_order": "none", "formation_energy_with_spin_orbit_eV_per_atom": -0.699, "band_gap_with_spin_orbit_eV": 0.0, "states_at_fermi_level_with_spin_orbit_per_eV_per_atom": 0.17, "dimensions_of_bonding": 3, "is_polar": false, "nearest_neighbours_Å": {"Fe–B": 2.02, "Ir–B": 2.15, "Y–B": 2.98}, "neighbours": {"Y": "6 B (2 at 2.98 and 4 at 3.05 Å), 8 Ir (4 at 3.00 and 4 at 3.13 Å), 1 Y at 3.11 Å and 2 Fe at 3.13 Å [2 more B at 3.31 Å]", "Fe": "4 B at 2.02 Å, 4 Ir at 2.71 Å and 4 Y at 3.13 Å", "Ir1": "4 B at 2.22 Å, 2 Fe at 2.71 Å, 4 Ir (2 at 2.72 and 2 at 2.83 Å) and 4 Y at 3.13 Å", "Ir2": "4 B at 2.15 Å, 4 Ir (2 at 2.72 and 2 at 2.83 Å) and 4 Y at 3.00 Å [IrB₄ tetrahedron, angles 101 to 127°]", "B": "1 Fe at 2.02 Å, 4 Ir (2 at 2.15 and 2 at 2.22 Å) and 3 Y (1 at 2.98 and 2 at 3.05 Å)"}, "lowest_mixture_of_other_formulas": [{"formula": "YIr2B2", "space_group": "Fddd", "share_of_atoms": 0.909, "formation_energy_eV_per_atom": -0.841, "structure_is_from": "the Materials Project"}, {"formula": "Fe", "share_of_atoms": 0.091}], "energy_above_that_mixture_meV_per_atom": 54}, "structure": {"cell": {"a": 5.441, "b": 9.385, "c": 11.331}, "sites": [["Y", "8i", 0, 0, 0.3627], ["Fe", "4a", 0, 0, 0], ["Ir", "8e", 0.25, 0.25, 0], ["Ir", "8f", 0.25, 0.25, 0.25], ["B", "16m", 0, 0.1478, 0.1298]], "relaxed_in": "r²SCAN", "before_relaxation": {"source": "a calculated one from the Open Quantum Materials Database", "space_group": "Fmmm", "cell": {"a": 5.464, "b": 9.444, "c": 11.375}, "sites": [["Y", "8i", 0, 0, 0.3622], ["Fe", "4a", 0, 0, 0], ["Ir", "8e", 0.25, 0.25, 0], ["Ir", "8f", 0.25, 0.25, 0.25], ["B", "16m", 0, 0.1468, 0.1305]]}}, "notes_on_the_results": {"notes": ["The formation energy is relative to hcp Y (ferromagnetic in r²SCAN, unlike the real metal; the moments lower that metal by about 40 meV per Y atom), ferromagnetic bcc Fe, fcc Ir and α-rhombohedral B.", "No lower state came from starting with parallel or opposed spins."]}, "run_times": {"relaxation_and_ground_state": ["The learned potential PET-OMat, first guess at the structure, which DFT may not use (11 atoms): 9 s on 4 vCPUs (AMD EPYC).", "Our DFT code, r²SCAN single point, 3 runs (11 atoms): from 12 s (63 k-points, spin-polarised) to 33 s (256 k-points, spin-polarised, light settings) on 4 vCPUs (AMD EPYC), summing to 58 s.", "Our DFT code, r²SCAN single point, 12 runs: from 8 s (11 atoms, 360 k-points, spin-polarised, light settings) to 75 s (22 atoms, 336 k-points, spin-polarised) on 16 vCPUs (AMD EPYC), summing to 5.2 min.", "Our DFT code, r²SCAN relaxation, 6 runs: from 12 s (11 atoms, 256 k-points, 6 steps) to 99 s (22 atoms, 336 k-points, spin-polarised, 7 steps) on 16 vCPUs (AMD EPYC), summing to 5.0 min.", "Our DFT code, r²SCAN single point with band energies (11 atoms, 360 k-points, bands at 258 k-points): 13 s on 16 vCPUs (AMD EPYC).", "Our DFT code, r²SCAN single point with density of states (11 atoms, 135 k-points, 1,080-point k-mesh for the density of states): 10 s on 16 vCPUs (AMD EPYC).", "Our DFT code, r²SCAN+SOC single point with density of states (11 atoms, 135 k-points, 1,080-point k-mesh for the density of states): 27 s on 16 vCPUs (AMD EPYC).", "Together these used 3.0 vCPU-hours."]}}